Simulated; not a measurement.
{"material": "amorphous B₀.₇Ge₀.₃O₁.₆₅ on GaN", "family": "amorphous insulators on GaN and silicon carbide", "design": {"channel": "GaN", "host": "B", "guest": "Ge", "share": 0.3, "nitrogen": 0}, "what": "one periodic stack of amorphous B₀.₇Ge₀.₃O₁.₆₅ and GaN(0001), with two interfaces", "formula": "Ga120B34Ge15H18N120O90", "method": "Quenched from the melt with the learned potential PET-MAD, and partly relaxed in r²SCAN with the channel's inner planes held. The barriers use this stack's line-up, HSE06 edges for the channel, and dielectric-dependent PBE0 edges for the vibrating glass. The channel is two mirrored halves, whose backs are capped with hydrogen and face each other across a gap.", "check_against_measurements": {"summary": "Barriers for holes were compared with 18 photoemission values from three groups, mostly of simple oxides on GaN. A change of insulator within one group's values was 0.63 eV off, against 1.03 eV for predicting no change, but among the metal oxides alone it was hardly better than predicting no change. Barriers for electrons failed the same check (1.6 eV off, no better than no change), and oxynitrides, the interface's own dipole and the other properties are unchecked.", "properties": {"barrier for holes": {"bar": "missed, with an error in a change of 0.63 eV, where 0.5 was allowed and predicting no change gives 1.03", "least_change_taken_as_resolved": "0.65 eV"}}, "failed": {"barrier for electrons": "an error in a change of 1.63 eV, against a bar of 0.50 and 1.60 for predicting no change"}}, "known_limit": "Against 12 measured cases on GaN and SiC, ten of this method's conduction edges were within about 0.8 eV, as often high as low. MgO's was about 3 eV too low, and that of an oxide of Al and Ti 1.5 eV too high. So a change in the barrier for electrons between insulators was no better than predicting none.", "caveats": ["By our own rule, a cell is partly crystallised if its cations' strongest Bragg peak is over half a perfect crystal's. Glassy ones have 0.15 to 0.4 of it, and some lie between.", "The hybrid's gaps of these glasses can miss those of real films by about 2 eV either way. Silica's is 9.9 eV against a measured 8.9 (Afanas'ev and Stesmans, 2000), and MgO's barriers on GaN are 2.3 eV for holes and 0.1 for electrons, against a measured 1.2 and 2.8 (Supardan and colleagues, 2019)."], "quench_ps": 13.8, "partly_crystallised": false, "strongest_bragg_peak_of_the_cations": 0.169, "barriers_ev": {"electrons": 3.105, "holes": 2.625}, "r2scan_gap_at_one_k_point_ev": 2.424, "largest_force_left_ev_angstrom": 0.17, "structure_from_learned_potential": {"lattice_angstrom": [[9.567, 5.524, 0.0], [-9.567, 5.524, 0.0], [0.0, 0.0, 49.342]], "sites_fractional": [["Ga", 0.9939, 0.4948, 0.5656], ["Ga", 0.1524, 0.8225, 0.5661], ["Ga", 0.9984, 0.9988, 0.5678], ["Ga", 0.1656, 0.3303, 0.5702], ["Ga", 0.3421, 0.6741, 0.5707], ["Ga", 0.3286, 0.1637, 0.5688], ["Ga", 0.5179, 0.5056, 0.5686], ["Ga", 0.6759, 0.8418, 0.5685], ["Ga", 0.5015, 0.9959, 0.5662], ["Ga", 0.6566, 0.3197, 0.5704], ["Ga", 0.8335, 0.6638, 0.5704], ["Ga", 0.8343, 0.1742, 0.5662], ["N", 0.1674, 0.6623, 0.5571], ["N", 0.3282, 0.992, 0.5568], ["N", 0.1648, 0.166, 0.5553], ["N", 0.341, 0.5024, 0.5596], ["N", 0.5046, 0.8323, 0.5548], ["N", 0.4964, 0.3299, 0.5559], ["N", 0.6749, 0.6762, 0.5549], ["N", 0.8369, 0.0093, 0.5543], ["N", 0.6627, 0.1629, 0.554], ["N", 0.824, 0.4889, 0.5564], ["N", 0.9969, 0.8324, 0.5539], ["N", 0.0079, 0.3389, 0.5538], ["Ga", 0.1677, 0.6661, 0.516], ["Ga", 0.3328, 0.9997, 0.5162], ["Ga", 0.1659, 0.1665, 0.5162], ["Ga", 0.3344, 0.5, 0.5175], ["Ga", 0.5013, 0.8331, 0.5158], ["Ga", 0.4997, 0.3327, 0.5164], ["Ga", 0.6683, 0.6686, 0.5159], ["Ga", 0.8336, 0.001, 0.5156], ["Ga", 0.6666, 0.167, 0.5153], ["Ga", 0.8308, 0.4983, 0.5164], ["Ga", 0.9989, 0.8334, 0.5152], ["Ga", 0.0014, 0.3336, 0.5151], ["N", 0.0, 0.5, 0.503], ["N", 0.1667, 0.8333, 0.503], ["N", 0.0, 0.0, 0.503], ["N", 0.1667, 0.3333, 0.503], ["N", 0.3333, 0.6667, 0.503], ["N", 0.3333, 0.1667, 0.503], ["N", 0.5, 0.5, 0.503], ["N", 0.6667, 0.8333, 0.503], ["N", 0.5, 0.0, 0.503], ["N", 0.6667, 0.3333, 0.503], ["N", 0.8333, 0.6667, 0.503], ["N", 0.8333, 0.1667, 0.503], ["Ga", 0.0, 0.5, 0.4634], ["Ga", 0.1667, 0.8333, 0.4634], ["Ga", 0.0, 0.0, 0.4634], ["Ga", 0.1667, 0.3333, 0.4634], ["Ga", 0.3333, 0.6667, 0.4634], ["Ga", 0.3333, 0.1667, 0.4634], ["Ga", 0.5, 0.5, 0.4634], ["Ga", 0.6667, 0.8333, 0.4634], ["Ga", 0.5, 0.0, 0.4634], ["Ga", 0.6667, 0.3333, 0.4634], ["Ga", 0.8333, 0.6667, 0.4634], ["Ga", 0.8333, 0.1667, 0.4634], ["N", 0.1667, 0.6667, 0.4504], ["N", 0.3333, 1.0, 0.4504], ["N", 0.1667, 0.1667, 0.4504], ["N", 0.3333, 0.5, 0.4504], ["N", 0.5, 0.8333, 0.4504], ["N", 0.5, 0.3333, 0.4504], ["N", 0.6667, 0.6667, 0.4504], ["N", 0.8333, 1.0, 0.4504], ["N", 0.6667, 0.1667, 0.4504], ["N", 0.8333, 0.5, 0.4504], ["N", 0.0, 0.8333, 0.4504], ["N", 1.0, 0.3333, 0.4504], ["Ga", 0.1667, 0.6667, 0.4107], ["Ga", 0.3333, 1.0, 0.4107], ["Ga", 0.1667, 0.1667, 0.4107], ["Ga", 0.3333, 0.5, 0.4107], ["Ga", 0.5, 0.8333, 0.4107], ["Ga", 0.5, 0.3333, 0.4107], ["Ga", 0.6667, 0.6667, 0.4107], ["Ga", 0.8333, 1.0, 0.4107], ["Ga", 0.6667, 0.1667, 0.4107], ["Ga", 0.8333, 0.5, 0.4107], ["Ga", 0.0, 0.8333, 0.4107], ["Ga", 1.0, 0.3333, 0.4107], ["N", 0.0, 0.5, 0.3978], ["N", 0.1667, 0.8333, 0.3978], ["N", 0.0, 0.0, 0.3978], ["N", 0.1667, 0.3333, 0.3978], ["N", 0.3333, 0.6667, 0.3978], ["N", 0.3333, 0.1667, 0.3978], ["N", 0.5, 0.5, 0.3978], ["N", 0.6667, 0.8333, 0.3978], ["N", 0.5, 0.0, 0.3978], ["N", 0.6667, 0.3333, 0.3978], ["N", 0.8333, 0.6667, 0.3978], ["N", 0.8333, 0.1667, 0.3978], ["Ga", 0.0, 0.5, 0.3581], ["Ga", 0.1667, 0.8333, 0.3581], ["Ga", 0.0, 0.0, 0.3581], ["Ga", 0.1667, 0.3333, 0.3581], ["Ga", 0.3333, 0.6667, 0.3581], ["Ga", 0.3333, 0.1667, 0.3581], ["Ga", 0.5, 0.5, 0.3581], ["Ga", 0.6667, 0.8333, 0.3581], ["Ga", 0.5, 0.0, 0.3581], ["Ga", 0.6667, 0.3333, 0.3581], ["Ga", 0.8333, 0.6667, 0.3581], ["Ga", 0.8333, 0.1667, 0.3581], ["N", 0.1667, 0.6667, 0.3451], ["N", 0.3333, 1.0, 0.3451], ["N", 0.1667, 0.1667, 0.3451], ["N", 0.3333, 0.5, 0.3451], ["N", 0.5, 0.8333, 0.3451], ["N", 0.5, 0.3333, 0.3451], ["N", 0.6667, 0.6667, 0.3451], ["N", 0.8333, 1.0, 0.3451], ["N", 0.6667, 0.1667, 0.3451], ["N", 0.8333, 0.5, 0.3451], ["N", 0.0, 0.8333, 0.3451], ["N", 1.0, 0.3333, 0.3451], ["H", 0.3333, 1.0, 0.3244], ["H", 0.1667, 0.1667, 0.3244], ["H", 0.3333, 0.5, 0.3244], ["H", 0.5, 0.8333, 0.3244], ["H", 0.6667, 0.6667, 0.3244], ["H", 0.6667, 0.1667, 0.3244], ["H", 0.8333, 0.5, 0.3244], ["H", 0.0, 0.8333, 0.3244], ["H", 1.0, 0.3333, 0.3244], ["Ga", 0.9949, 0.4925, 0.0006], ["Ga", 0.1683, 0.837, 0.0001], ["Ga", 0.0081, 0.005, 0.9993], ["Ga", 0.1734, 0.3423, 0.0005], ["Ga", 0.3431, 0.6687, 0.001], ["Ga", 0.3408, 0.1722, 0.0015], ["Ga", 0.4978, 0.4974, 0.9998], ["Ga", 0.6709, 0.8367, 0.0008], ["Ga", 0.498, 0.9973, 0.999], ["Ga", 0.6648, 0.3337, 0.9981], ["Ga", 0.8404, 0.6667, 0.999], ["Ga", 0.8343, 0.1663, 0.0058], ["N", 0.1683, 0.6651, 0.0108], ["N", 0.3368, 0.0027, 0.0136], ["N", 0.1734, 0.1748, 0.0127], ["N", 0.3364, 0.503, 0.0151], ["N", 0.5038, 0.8372, 0.0139], ["N", 0.5039, 0.3362, 0.0139], ["N", 0.6698, 0.666, 0.0112], ["N", 0.841, 0.0028, 0.0134], ["N", 0.6665, 0.1664, 0.0116], ["N", 0.8298, 0.4968, 0.0134], ["N", 0.001, 0.8362, 0.0134], ["N", 0.0023, 0.3311, 0.0139], ["Ga", 0.1673, 0.6668, 0.0518], ["Ga", 0.3338, 0.0003, 0.0527], ["Ga", 0.1678, 0.1679, 0.0524], ["Ga", 0.3342, 0.5004, 0.0534], ["Ga", 0.5003, 0.834, 0.0529], ["Ga", 0.5007, 0.3341, 0.0528], ["Ga", 0.667, 0.6656, 0.0517], ["Ga", 0.8347, 0.999, 0.0532], ["Ga", 0.6647, 0.1669, 0.0525], ["Ga", 0.8319, 0.4995, 0.0524], ["Ga", 0.9998, 0.8335, 0.0524], ["Ga", 0.0018, 0.3344, 0.0535], ["N", 0.0, 0.5, 0.0656], ["N", 0.1667, 0.8333, 0.0656], ["N", 0.0, 0.0, 0.0656], ["N", 0.1667, 0.3333, 0.0656], ["N", 0.3333, 0.6667, 0.0656], ["N", 0.3333, 0.1667, 0.0656], ["N", 0.5, 0.5, 0.0656], ["N", 0.6667, 0.8333, 0.0656], ["N", 0.5, 0.0, 0.0656], ["N", 0.6667, 0.3333, 0.0656], ["N", 0.8333, 0.6667, 0.0656], ["N", 0.8333, 0.1667, 0.0656], ["Ga", 0.0, 0.5, 0.1053], ["Ga", 0.1667, 0.8333, 0.1053], ["Ga", 0.0, 0.0, 0.1053], ["Ga", 0.1667, 0.3333, 0.1053], ["Ga", 0.3333, 0.6667, 0.1053], ["Ga", 0.3333, 0.1667, 0.1053], ["Ga", 0.5, 0.5, 0.1053], ["Ga", 0.6667, 0.8333, 0.1053], ["Ga", 0.5, 0.0, 0.1053], ["Ga", 0.6667, 0.3333, 0.1053], ["Ga", 0.8333, 0.6667, 0.1053], ["Ga", 0.8333, 0.1667, 0.1053], ["N", 0.1667, 0.6667, 0.1182], ["N", 0.3333, 1.0, 0.1182], ["N", 0.1667, 0.1667, 0.1182], ["N", 0.3333, 0.5, 0.1182], ["N", 0.5, 0.8333, 0.1182], ["N", 0.5, 0.3333, 0.1182], ["N", 0.6667, 0.6667, 0.1182], ["N", 0.8333, 1.0, 0.1182], ["N", 0.6667, 0.1667, 0.1182], ["N", 0.8333, 0.5, 0.1182], ["N", 0.0, 0.8333, 0.1182], ["N", 1.0, 0.3333, 0.1182], ["Ga", 0.1667, 0.6667, 0.1579], ["Ga", 0.3333, 1.0, 0.1579], ["Ga", 0.1667, 0.1667, 0.1579], ["Ga", 0.3333, 0.5, 0.1579], ["Ga", 0.5, 0.8333, 0.1579], ["Ga", 0.5, 0.3333, 0.1579], ["Ga", 0.6667, 0.6667, 0.1579], ["Ga", 0.8333, 1.0, 0.1579], ["Ga", 0.6667, 0.1667, 0.1579], ["Ga", 0.8333, 0.5, 0.1579], ["Ga", 0.0, 0.8333, 0.1579], ["Ga", 1.0, 0.3333, 0.1579], ["N", 0.0, 0.5, 0.1709], ["N", 0.1667, 0.8333, 0.1709], ["N", 0.0, 0.0, 0.1709], ["N", 0.1667, 0.3333, 0.1709], ["N", 0.3333, 0.6667, 0.1709], ["N", 0.3333, 0.1667, 0.1709], ["N", 0.5, 0.5, 0.1709], ["N", 0.6667, 0.8333, 0.1709], ["N", 0.5, 0.0, 0.1709], ["N", 0.6667, 0.3333, 0.1709], ["N", 0.8333, 0.6667, 0.1709], ["N", 0.8333, 0.1667, 0.1709], ["Ga", 0.0, 0.5, 0.2105], ["Ga", 0.1667, 0.8333, 0.2105], ["Ga", 0.0, 0.0, 0.2105], ["Ga", 0.1667, 0.3333, 0.2105], ["Ga", 0.3333, 0.6667, 0.2105], ["Ga", 0.3333, 0.1667, 0.2105], ["Ga", 0.5, 0.5, 0.2105], ["Ga", 0.6667, 0.8333, 0.2105], ["Ga", 0.5, 0.0, 0.2105], ["Ga", 0.6667, 0.3333, 0.2105], ["Ga", 0.8333, 0.6667, 0.2105], ["Ga", 0.8333, 0.1667, 0.2105], ["N", 0.1667, 0.6667, 0.2235], ["N", 0.3333, 1.0, 0.2235], ["N", 0.1667, 0.1667, 0.2235], ["N", 0.3333, 0.5, 0.2235], ["N", 0.5, 0.8333, 0.2235], ["N", 0.5, 0.3333, 0.2235], ["N", 0.6667, 0.6667, 0.2235], ["N", 0.8333, 1.0, 0.2235], ["N", 0.6667, 0.1667, 0.2235], ["N", 0.8333, 0.5, 0.2235], ["N", 0.0, 0.8333, 0.2235], ["N", 1.0, 0.3333, 0.2235], ["H", 0.3333, 1.0, 0.2442], ["H", 0.1667, 0.1667, 0.2442], ["H", 0.3333, 0.5, 0.2442], ["H", 0.5, 0.8333, 0.2442], ["H", 0.6667, 0.6667, 0.2442], ["H", 0.6667, 0.1667, 0.2442], ["H", 0.8333, 0.5, 0.2442], ["H", 0.0, 0.8333, 0.2442], ["H", 1.0, 0.3333, 0.2442], ["Ge", 0.1784, 0.0141, 0.9499], ["B", 0.4332, 0.9455, 0.7063], ["O", 0.2117, 0.6191, 0.7105], ["Ge", 0.6245, 0.6354, 0.6728], ["O", 0.2623, 0.9334, 0.8786], ["O", 0.8081, 0.5715, 0.6336], ["B", 0.5955, 0.4593, 0.7216], ["B", 0.0964, 0.4958, 0.7195], ["O", 0.9437, 0.0129, 0.8598], ["O", 0.3303, 0.5192, 0.927], ["O", 0.1289, 0.5064, 0.8325], ["O", 0.5462, 0.5015, 0.743], ["O", 0.3733, 0.7399, 0.6058], ["O", 0.9951, 0.5264, 0.6254], ["B", 0.2722, 0.9698, 0.9049], ["O", 0.4186, 0.6585, 0.9663], ["B", 0.5141, 0.1194, 0.6163], ["Ge", 0.5623, 0.7746, 0.9433], ["O", 0.4914, 0.8535, 0.9231], ["O", 0.2681, 0.7917, 0.8452], ["O", 0.8641, 0.0965, 0.7674], ["B", 0.5045, 0.3524, 0.8429], ["B", 0.4173, 0.024, 0.773], ["O", 0.5887, 0.242, 0.6042], ["O", 0.4164, 0.6325, 0.839], ["O", 0.3132, 0.7161, 0.7937], ["O", 0.9042, 0.8372, 0.7854], ["O", 0.9467, 0.1805, 0.9042], ["O", 0.9243, 0.4252, 0.9665], ["O", 0.6037, 0.6942, 0.7855], ["O", 0.9029, 0.0244, 0.6927], ["O", 0.3494, 0.1638, 0.9625], ["O", 0.6706, 0.9361, 0.6799], ["O", 0.97, 0.6807, 0.5968], ["B", 0.4484, 0.9351, 0.9368], ["O", 0.7758, 0.8341, 0.8325], ["B", 0.9278, 0.5995, 0.6194], ["O", 0.6239, 0.5203, 0.6963], ["O", 0.4834, 0.9785, 0.8609], ["O", 0.5847, 0.339, 0.8232], ["B", 0.8795, 0.9708, 0.8352], ["O", 0.4807, 0.462, 0.8406], ["B", 0.8359, 0.9572, 0.6131], ["O", 0.1288, 0.3043, 0.6064], ["Ge", 0.8491, 0.0242, 0.8867], ["O", 0.0502, 0.0432, 0.9631], ["O", 0.6184, 0.6756, 0.9248], ["Ge", 0.1634, 0.496, 0.9334], ["B", 0.357, 0.8456, 0.7839], ["O", 0.799, 0.8942, 0.9107], ["O", 0.1703, 0.9682, 0.637], ["O", 0.8178, 0.6923, 0.9027], ["O", 0.9322, 0.6665, 0.7501], ["O", 0.6953, 0.8804, 0.9652], ["B", 0.6057, 0.058, 0.8746], ["O", 0.4626, 0.1603, 0.7699], ["O", 0.6036, 0.3038, 0.9626], ["B", 0.7881, 0.1671, 0.7701], ["B", 0.3565, 0.5052, 0.9551], ["B", 0.3423, 0.9029, 0.862], ["O", 0.6232, 0.3538, 0.7255], ["O", 0.9346, 0.9337, 0.6017], ["B", 0.7836, 0.9194, 0.6819], ["O", 0.0653, 0.4248, 0.9047], ["O", 0.9854, 0.5239, 0.6737], ["Ge", 0.9466, 0.5676, 0.9466], ["B", 0.5339, 0.8491, 0.6711], ["O", 0.5877, 0.5568, 0.6411], ["B", 0.3813, 0.4969, 0.8447], ["B", 0.4599, 0.8574, 0.6194], ["Ge", 0.9159, 0.8171, 0.7509], ["O", 0.3736, 0.9796, 0.9221], ["O", 0.0669, 0.7562, 0.6593], ["O", 0.9218, 0.0665, 0.8147], ["B", 0.6827, 0.5524, 0.624], ["O", 0.0487, 0.9678, 0.7368], ["Ge", 0.3736, 0.6293, 0.707], ["O", 0.4335, 0.4479, 0.9649], ["B", 0.8647, 0.1081, 0.7957], ["B", 0.9894, 0.4628, 0.65], ["B", 0.6753, 0.444, 0.8062], ["Ge", 0.0575, 0.0395, 0.7049], ["B", 0.7838, 0.555, 0.9021], ["O", 0.8501, 0.2526, 0.5998], ["O", 0.1297, 0.9667, 0.6839], ["O", 0.7333, 0.2105, 0.751], ["O", 0.884, 0.6643, 0.9631], ["Ge", 0.5951, 0.6753, 0.7505], ["O", 0.7024, 0.4191, 0.7805], ["O", 0.6381, 0.1776, 0.889], ["O", 0.1771, 0.8712, 0.9642], ["O", 0.1757, 0.0026, 0.9148], ["O", 0.6994, 0.0132, 0.8724], ["Ge", 0.6265, 0.2829, 0.757], ["O", 0.284, 0.1384, 0.6042], ["O", 0.4302, 0.0332, 0.7208], ["B", 0.2911, 0.0709, 0.6262], ["O", 0.6979, 0.8796, 0.6052], ["O", 0.7573, 0.7815, 0.7351], ["Ge", 0.5622, 0.2842, 0.8911], ["O", 0.0118, 0.3131, 0.8627], ["O", 0.4514, 0.2573, 0.8637], ["O", 0.5087, 0.9938, 0.6054], ["O", 0.992, 0.5081, 0.7313], ["O", 0.1309, 0.6325, 0.9407], ["O", 0.7453, 0.5784, 0.816], ["O", 0.9898, 0.3409, 0.6513], ["O", 0.4975, 0.8671, 0.6453], ["Ge", 0.2852, 0.6658, 0.8277], ["O", 0.472, 0.7101, 0.7359], ["Ge", 0.9668, 0.24, 0.6221], ["B", 0.13, 0.4077, 0.8491], ["O", 0.2489, 0.3991, 0.8529], ["O", 0.8589, 0.508, 0.9159], ["B", 0.0079, 0.3033, 0.8904], ["O", 0.471, 0.2592, 0.9215], ["O", 0.4867, 0.9751, 0.9626], ["O", 0.4178, 0.0914, 0.6364], ["O", 0.1783, 0.2158, 0.7068], ["O", 0.7789, 0.7961, 0.6733], ["O", 0.7913, 0.1807, 0.7986], ["B", 0.0132, 0.6569, 0.6791], ["B", 0.971, 0.6196, 0.7284], ["B", 0.483, 0.2493, 0.9488], ["O", 0.0913, 0.3697, 0.7187], ["O", 0.4302, 0.8461, 0.6914], ["O", 0.677, 0.4629, 0.8862], ["O", 0.3272, 0.4527, 0.7039], ["O", 0.8767, 0.0637, 0.6321], ["O", 0.2826, 0.9161, 0.7799], ["B", 0.1219, 0.8995, 0.6607], ["O", 0.491, 0.9498, 0.776], ["O", 0.6546, 0.5325, 0.5969], ["Ge", 0.7544, 0.7306, 0.8044], ["B", 0.7451, 0.7527, 0.9121], ["B", 0.1949, 0.3445, 0.7097], ["O", 0.9866, 0.6878, 0.7042], ["O", 0.4913, 0.6857, 0.6775], ["O", 0.1975, 0.4275, 0.9656]]}, "structure_after_r2scan": {"lattice_angstrom": [[9.567, 5.524, 0.0], [-9.567, 5.524, 0.0], [0.0, 0.0, 49.342]], "sites_fractional": [["Ga", 0.9936, 0.5098, 0.5669], ["Ga", 0.167, 0.8423, 0.5665], ["Ga", 0.9975, 0.9933, 0.5691], ["Ga", 0.161, 0.3289, 0.5706], ["Ga", 0.3404, 0.6738, 0.5705], ["Ga", 0.3251, 0.1548, 0.5683], ["Ga", 0.5154, 0.5046, 0.5691], ["Ga", 0.6751, 0.8405, 0.5689], ["Ga", 0.5049, 0.996, 0.5658], ["Ga", 0.6498, 0.3176, 0.5699], ["Ga", 0.8335, 0.6636, 0.5705], ["Ga", 0.8351, 0.1754, 0.5671], ["N", 0.1704, 0.6719, 0.5572], ["N", 0.3395, 0.9977, 0.5538], ["N", 0.1631, 0.1642, 0.5561], ["N", 0.3375, 0.5007, 0.5599], ["N", 0.5052, 0.8313, 0.5548], ["N", 0.49, 0.3276, 0.556], ["N", 0.6735, 0.6745, 0.5552], ["N", 0.8385, 0.0094, 0.555], ["N", 0.6649, 0.1645, 0.5543], ["N", 0.8175, 0.4872, 0.5556], ["N", 0.9992, 0.8302, 0.5544], ["N", 0.0056, 0.3463, 0.5556], ["Ga", 0.1678, 0.6675, 0.5163], ["Ga", 0.3345, 0.0001, 0.515], ["Ga", 0.1656, 0.1661, 0.5166], ["Ga", 0.3341, 0.4997, 0.5177], ["Ga", 0.5013, 0.833, 0.5158], ["Ga", 0.4988, 0.3325, 0.5164], ["Ga", 0.6683, 0.6685, 0.5162], ["Ga", 0.8339, 0.0011, 0.5161], ["Ga", 0.6669, 0.1672, 0.5155], ["Ga", 0.8302, 0.498, 0.5162], ["Ga", 0.9991, 0.8329, 0.5156], ["Ga", 0.0011, 0.3349, 0.5161], ["N", 0.0, 0.5, 0.503], ["N", 0.1667, 0.8333, 0.503], ["N", 0.0, 0.0, 0.503], ["N", 0.1667, 0.3333, 0.503], ["N", 0.3333, 0.6667, 0.503], ["N", 0.3333, 0.1667, 0.503], ["N", 0.5, 0.5, 0.503], ["N", 0.6667, 0.8333, 0.503], ["N", 0.5, 0.0, 0.503], ["N", 0.6667, 0.3333, 0.503], ["N", 0.8333, 0.6667, 0.503], ["N", 0.8333, 0.1667, 0.503], ["Ga", 0.0, 0.5, 0.4634], ["Ga", 0.1667, 0.8333, 0.4634], ["Ga", 0.0, 0.0, 0.4634], ["Ga", 0.1667, 0.3333, 0.4634], ["Ga", 0.3333, 0.6667, 0.4634], ["Ga", 0.3333, 0.1667, 0.4634], ["Ga", 0.5, 0.5, 0.4634], ["Ga", 0.6667, 0.8333, 0.4634], ["Ga", 0.5, 0.0, 0.4634], ["Ga", 0.6667, 0.3333, 0.4634], ["Ga", 0.8333, 0.6667, 0.4634], ["Ga", 0.8333, 0.1667, 0.4634], ["N", 0.1667, 0.6667, 0.4504], ["N", 0.3333, 1.0, 0.4504], ["N", 0.1667, 0.1667, 0.4504], ["N", 0.3333, 0.5, 0.4504], ["N", 0.5, 0.8333, 0.4504], ["N", 0.5, 0.3333, 0.4504], ["N", 0.6667, 0.6667, 0.4504], ["N", 0.8333, 1.0, 0.4504], ["N", 0.6667, 0.1667, 0.4504], ["N", 0.8333, 0.5, 0.4504], ["N", 0.0, 0.8333, 0.4504], ["N", 1.0, 0.3333, 0.4504], ["Ga", 0.1667, 0.6667, 0.4107], ["Ga", 0.3333, 1.0, 0.4107], ["Ga", 0.1667, 0.1667, 0.4107], ["Ga", 0.3333, 0.5, 0.4107], ["Ga", 0.5, 0.8333, 0.4107], ["Ga", 0.5, 0.3333, 0.4107], ["Ga", 0.6667, 0.6667, 0.4107], ["Ga", 0.8333, 1.0, 0.4107], ["Ga", 0.6667, 0.1667, 0.4107], ["Ga", 0.8333, 0.5, 0.4107], ["Ga", 0.0, 0.8333, 0.4107], ["Ga", 1.0, 0.3333, 0.4107], ["N", 0.0, 0.5, 0.3978], ["N", 0.1667, 0.8333, 0.3978], ["N", 0.0, 0.0, 0.3978], ["N", 0.1667, 0.3333, 0.3978], ["N", 0.3333, 0.6667, 0.3978], ["N", 0.3333, 0.1667, 0.3978], ["N", 0.5, 0.5, 0.3978], ["N", 0.6667, 0.8333, 0.3978], ["N", 0.5, 0.0, 0.3978], ["N", 0.6667, 0.3333, 0.3978], ["N", 0.8333, 0.6667, 0.3978], ["N", 0.8333, 0.1667, 0.3978], ["Ga", 0.0, 0.5, 0.3581], ["Ga", 0.1667, 0.8333, 0.3581], ["Ga", 0.0, 0.0, 0.3581], ["Ga", 0.1667, 0.3333, 0.3581], ["Ga", 0.3333, 0.6667, 0.3581], ["Ga", 0.3333, 0.1667, 0.3581], ["Ga", 0.5, 0.5, 0.3581], ["Ga", 0.6667, 0.8333, 0.3581], ["Ga", 0.5, 0.0, 0.3581], ["Ga", 0.6667, 0.3333, 0.3581], ["Ga", 0.8333, 0.6667, 0.3581], ["Ga", 0.8333, 0.1667, 0.3581], ["N", 0.1667, 0.6667, 0.3451], ["N", 0.3333, 1.0, 0.3451], ["N", 0.1667, 0.1667, 0.3451], ["N", 0.3333, 0.5, 0.3451], ["N", 0.5, 0.8333, 0.3451], ["N", 0.5, 0.3333, 0.3451], ["N", 0.6667, 0.6667, 0.3451], ["N", 0.8333, 1.0, 0.3451], ["N", 0.6667, 0.1667, 0.3451], ["N", 0.8333, 0.5, 0.3451], ["N", 0.0, 0.8333, 0.3451], ["N", 1.0, 0.3333, 0.3451], ["H", 0.3333, 1.0, 0.3244], ["H", 0.1667, 0.1667, 0.3244], ["H", 0.3333, 0.5, 0.3244], ["H", 0.5, 0.8333, 0.3244], ["H", 0.6667, 0.6667, 0.3244], ["H", 0.6667, 0.1667, 0.3244], ["H", 0.8333, 0.5, 0.3244], ["H", 0.0, 0.8333, 0.3244], ["H", 1.0, 0.3333, 0.3244], ["Ga", 0.9914, 0.4915, 1.0], ["Ga", 0.1664, 0.8358, 0.0003], ["Ga", 0.0057, 0.0032, 0.999], ["Ga", 0.1703, 0.3411, 0.0007], ["Ga", 0.3402, 0.6674, 0.0013], ["Ga", 0.3374, 0.1704, 0.0011], ["Ga", 0.4944, 0.4958, 0.9997], ["Ga", 0.6685, 0.8358, 0.0008], ["Ga", 0.4958, 0.9963, 0.9989], ["Ga", 0.6609, 0.3324, 0.9976], ["Ga", 0.8384, 0.6658, 0.9989], ["Ga", 0.832, 0.1651, 0.0051], ["N", 0.1654, 0.6635, 0.0109], ["N", 0.3351, 0.0022, 0.0136], ["N", 0.1706, 0.1732, 0.0126], ["N", 0.3338, 0.5017, 0.0152], ["N", 0.5016, 0.8363, 0.014], ["N", 0.5006, 0.3347, 0.0138], ["N", 0.6675, 0.6649, 0.0111], ["N", 0.8392, 0.002, 0.0132], ["N", 0.6645, 0.1658, 0.0115], ["N", 0.827, 0.4952, 0.0132], ["N", 0.9992, 0.8351, 0.0134], ["N", 0.9994, 0.3307, 0.0136], ["Ga", 0.1667, 0.6665, 0.0518], ["Ga", 0.3337, 0.0004, 0.0526], ["Ga", 0.1675, 0.1678, 0.0523], ["Ga", 0.3339, 0.5002, 0.0535], ["Ga", 0.5, 0.834, 0.0529], ["Ga", 0.5002, 0.3339, 0.0526], ["Ga", 0.6668, 0.6654, 0.0516], ["Ga", 0.8347, 0.9992, 0.0531], ["Ga", 0.6645, 0.1669, 0.0523], ["Ga", 0.8314, 0.4993, 0.0522], ["Ga", 0.9994, 0.8333, 0.0524], ["Ga", 0.0013, 0.3342, 0.0533], ["N", 0.0, 0.5, 0.0656], ["N", 0.1667, 0.8333, 0.0656], ["N", 0.0, 0.0, 0.0656], ["N", 0.1667, 0.3333, 0.0656], ["N", 0.3333, 0.6667, 0.0656], ["N", 0.3333, 0.1667, 0.0656], ["N", 0.5, 0.5, 0.0656], ["N", 0.6667, 0.8333, 0.0656], ["N", 0.5, 0.0, 0.0656], ["N", 0.6667, 0.3333, 0.0656], ["N", 0.8333, 0.6667, 0.0656], ["N", 0.8333, 0.1667, 0.0656], ["Ga", 0.0, 0.5, 0.1053], ["Ga", 0.1667, 0.8333, 0.1053], ["Ga", 0.0, 0.0, 0.1053], ["Ga", 0.1667, 0.3333, 0.1053], ["Ga", 0.3333, 0.6667, 0.1053], ["Ga", 0.3333, 0.1667, 0.1053], ["Ga", 0.5, 0.5, 0.1053], ["Ga", 0.6667, 0.8333, 0.1053], ["Ga", 0.5, 0.0, 0.1053], ["Ga", 0.6667, 0.3333, 0.1053], ["Ga", 0.8333, 0.6667, 0.1053], ["Ga", 0.8333, 0.1667, 0.1053], ["N", 0.1667, 0.6667, 0.1182], ["N", 0.3333, 1.0, 0.1182], ["N", 0.1667, 0.1667, 0.1182], ["N", 0.3333, 0.5, 0.1182], ["N", 0.5, 0.8333, 0.1182], ["N", 0.5, 0.3333, 0.1182], ["N", 0.6667, 0.6667, 0.1182], ["N", 0.8333, 1.0, 0.1182], ["N", 0.6667, 0.1667, 0.1182], ["N", 0.8333, 0.5, 0.1182], ["N", 0.0, 0.8333, 0.1182], ["N", 1.0, 0.3333, 0.1182], ["Ga", 0.1667, 0.6667, 0.1579], ["Ga", 0.3333, 1.0, 0.1579], ["Ga", 0.1667, 0.1667, 0.1579], ["Ga", 0.3333, 0.5, 0.1579], ["Ga", 0.5, 0.8333, 0.1579], ["Ga", 0.5, 0.3333, 0.1579], ["Ga", 0.6667, 0.6667, 0.1579], ["Ga", 0.8333, 1.0, 0.1579], ["Ga", 0.6667, 0.1667, 0.1579], ["Ga", 0.8333, 0.5, 0.1579], ["Ga", 0.0, 0.8333, 0.1579], ["Ga", 1.0, 0.3333, 0.1579], ["N", 0.0, 0.5, 0.1709], ["N", 0.1667, 0.8333, 0.1709], ["N", 0.0, 0.0, 0.1709], ["N", 0.1667, 0.3333, 0.1709], ["N", 0.3333, 0.6667, 0.1709], ["N", 0.3333, 0.1667, 0.1709], ["N", 0.5, 0.5, 0.1709], ["N", 0.6667, 0.8333, 0.1709], ["N", 0.5, 0.0, 0.1709], ["N", 0.6667, 0.3333, 0.1709], ["N", 0.8333, 0.6667, 0.1709], ["N", 0.8333, 0.1667, 0.1709], ["Ga", 0.0, 0.5, 0.2105], ["Ga", 0.1667, 0.8333, 0.2105], ["Ga", 0.0, 0.0, 0.2105], ["Ga", 0.1667, 0.3333, 0.2105], ["Ga", 0.3333, 0.6667, 0.2105], ["Ga", 0.3333, 0.1667, 0.2105], ["Ga", 0.5, 0.5, 0.2105], ["Ga", 0.6667, 0.8333, 0.2105], ["Ga", 0.5, 0.0, 0.2105], ["Ga", 0.6667, 0.3333, 0.2105], ["Ga", 0.8333, 0.6667, 0.2105], ["Ga", 0.8333, 0.1667, 0.2105], ["N", 0.1667, 0.6667, 0.2235], ["N", 0.3333, 1.0, 0.2235], ["N", 0.1667, 0.1667, 0.2235], ["N", 0.3333, 0.5, 0.2235], ["N", 0.5, 0.8333, 0.2235], ["N", 0.5, 0.3333, 0.2235], ["N", 0.6667, 0.6667, 0.2235], ["N", 0.8333, 1.0, 0.2235], ["N", 0.6667, 0.1667, 0.2235], ["N", 0.8333, 0.5, 0.2235], ["N", 0.0, 0.8333, 0.2235], ["N", 1.0, 0.3333, 0.2235], ["H", 0.3333, 1.0, 0.2442], ["H", 0.1667, 0.1667, 0.2442], ["H", 0.3333, 0.5, 0.2442], ["H", 0.5, 0.8333, 0.2442], ["H", 0.6667, 0.6667, 0.2442], ["H", 0.6667, 0.1667, 0.2442], ["H", 0.8333, 0.5, 0.2442], ["H", 0.0, 0.8333, 0.2442], ["H", 1.0, 0.3333, 0.2442], ["Ge", 0.1739, 0.0073, 0.9494], ["B", 0.4012, 0.9225, 0.7075], ["O", 0.1977, 0.6046, 0.7131], ["Ge", 0.6118, 0.6296, 0.6738], ["O", 0.2271, 0.8565, 0.8831], ["O", 0.7984, 0.5577, 0.6346], ["B", 0.567, 0.4468, 0.722], ["B", 0.083, 0.4793, 0.7217], ["O", 0.8914, 0.0178, 0.859], ["O", 0.3224, 0.5159, 0.9271], ["O", 0.0745, 0.5221, 0.8405], ["O", 0.5237, 0.4947, 0.7434], ["O", 0.3693, 0.729, 0.6062], ["O", 0.9765, 0.4975, 0.6272], ["B", 0.2512, 0.9342, 0.9062], ["O", 0.4111, 0.6553, 0.9666], ["B", 0.4831, 0.1, 0.6148], ["Ge", 0.5543, 0.7724, 0.9437], ["O", 0.4766, 0.8447, 0.9237], ["O", 0.3237, 0.8042, 0.8442], ["O", 0.7957, 0.0584, 0.7661], ["B", 0.444, 0.3248, 0.841], ["B", 0.3416, 0.0065, 0.7715], ["O", 0.5502, 0.2224, 0.602], ["O", 0.3383, 0.5735, 0.8242], ["O", 0.2016, 0.6988, 0.7948], ["O", 0.8824, 0.8052, 0.7884], ["O", 0.8847, 0.1708, 0.9052], ["O", 0.9216, 0.4264, 0.9656], ["O", 0.5864, 0.6966, 0.7853], ["O", 0.8848, 0.0183, 0.695], ["O", 0.3418, 0.1604, 0.9622], ["O", 0.6531, 0.9274, 0.6813], ["O", 0.9571, 0.6433, 0.5965], ["B", 0.4408, 0.9319, 0.9372], ["O", 0.7458, 0.8104, 0.8348], ["B", 0.9122, 0.5719, 0.6203], ["O", 0.6053, 0.5104, 0.6969], ["O", 0.4406, 0.0248, 0.8648], ["O", 0.5381, 0.3109, 0.8248], ["B", 0.8335, 0.9522, 0.8352], ["O", 0.3759, 0.3858, 0.8293], ["B", 0.8234, 0.9347, 0.6137], ["O", 0.1161, 0.2771, 0.6062], ["Ge", 0.7923, 0.0199, 0.8859], ["O", 0.0448, 0.0354, 0.9627], ["O", 0.6115, 0.6694, 0.9271], ["Ge", 0.1548, 0.4902, 0.9335], ["B", 0.2638, 0.8284, 0.7841], ["O", 0.7558, 0.8879, 0.9088], ["O", 0.1367, 0.9583, 0.6416], ["O", 0.8156, 0.7072, 0.9036], ["O", 0.925, 0.6544, 0.7515], ["O", 0.6877, 0.8812, 0.9653], ["B", 0.5737, 0.0801, 0.8743], ["O", 0.3966, 0.1448, 0.7682], ["O", 0.5961, 0.3044, 0.9624], ["B", 0.7245, 0.1328, 0.7703], ["B", 0.3493, 0.5024, 0.9552], ["B", 0.3296, 0.891, 0.8641], ["O", 0.5789, 0.3314, 0.7258], ["O", 0.9079, 0.896, 0.6003], ["B", 0.7672, 0.9126, 0.6837], ["O", 0.0561, 0.4092, 0.9056], ["O", 0.9852, 0.5059, 0.6752], ["Ge", 0.9411, 0.568, 0.9455], ["B", 0.5175, 0.8419, 0.6718], ["O", 0.584, 0.5576, 0.6416], ["B", 0.2918, 0.4402, 0.8336], ["B", 0.4516, 0.8482, 0.6196], ["Ge", 0.9057, 0.8025, 0.7536], ["O", 0.3664, 0.9784, 0.9225], ["O", 0.0649, 0.7415, 0.6618], ["O", 0.8665, 0.0287, 0.8118], ["B", 0.6761, 0.5464, 0.6247], ["O", 0.0265, 0.9644, 0.7406], ["Ge", 0.3589, 0.6161, 0.7074], ["O", 0.4266, 0.4451, 0.965], ["B", 0.8064, 0.074, 0.7944], ["B", 0.9813, 0.4398, 0.6517], ["B", 0.6239, 0.4157, 0.8073], ["Ge", 0.0356, 0.0271, 0.7079], ["B", 0.7764, 0.5678, 0.9024], ["O", 0.8327, 0.2211, 0.6025], ["O", 0.0913, 0.9326, 0.6887], ["O", 0.6648, 0.1745, 0.7519], ["O", 0.8816, 0.6642, 0.963], ["Ge", 0.5841, 0.6711, 0.7506], ["O", 0.6524, 0.3926, 0.7816], ["O", 0.6356, 0.2105, 0.8859], ["O", 0.1754, 0.8671, 0.9644], ["O", 0.1578, 0.9745, 0.9145], ["O", 0.6383, 0.0024, 0.8726], ["Ge", 0.5686, 0.2583, 0.7578], ["O", 0.2227, 0.0223, 0.5971], ["O", 0.3822, 0.9973, 0.723], ["B", 0.2456, 0.0165, 0.6245], ["O", 0.6859, 0.873, 0.6058], ["O", 0.7497, 0.7658, 0.7363], ["Ge", 0.5472, 0.3045, 0.8907], ["O", 0.948, 0.3096, 0.8648], ["O", 0.4185, 0.2794, 0.8672], ["O", 0.4942, 0.9825, 0.6052], ["O", 0.977, 0.4894, 0.7332], ["O", 0.1242, 0.63, 0.9387], ["O", 0.6871, 0.5493, 0.8176], ["O", 0.9851, 0.319, 0.6526], ["O", 0.4866, 0.8623, 0.6457], ["Ge", 0.2332, 0.6498, 0.8264], ["O", 0.4655, 0.7086, 0.7347], ["Ge", 0.9574, 0.2162, 0.6235], ["B", 0.0632, 0.4003, 0.85], ["O", 0.1633, 0.363, 0.8457], ["O", 0.8498, 0.5142, 0.915], ["B", 0.9602, 0.2943, 0.892], ["O", 0.4596, 0.2644, 0.9216], ["O", 0.484, 0.9766, 0.9625], ["O", 0.3804, 0.0669, 0.6338], ["O", 0.1661, 0.2013, 0.7076], ["O", 0.7649, 0.7904, 0.6753], ["O", 0.7375, 0.15, 0.7986], ["B", 0.005, 0.6368, 0.6806], ["B", 0.9557, 0.6007, 0.7298], ["B", 0.475, 0.2513, 0.9486], ["O", 0.0793, 0.3537, 0.7207], ["O", 0.4092, 0.8338, 0.6912], ["O", 0.6629, 0.4828, 0.8871], ["O", 0.3124, 0.4396, 0.7039], ["O", 0.8808, 0.0398, 0.6332], ["O", 0.2, 0.9009, 0.7738], ["B", 0.097, 0.88, 0.6646], ["O", 0.4048, 0.9293, 0.7808], ["O", 0.6472, 0.5243, 0.5977], ["Ge", 0.7246, 0.7116, 0.8057], ["B", 0.7294, 0.7537, 0.9122], ["B", 0.1823, 0.3301, 0.7108], ["O", 0.9638, 0.6604, 0.705], ["O", 0.4747, 0.6753, 0.6775], ["O", 0.1905, 0.4245, 0.9657]]}, "definitions": "The barrier for holes is the channel's valence edge less the insulator's, and that for electrons is the insulator's conduction edge less the channel's. By our own rule, the glass's valence edge passes over one filled level for every 20 anions, which in oxides usually puts it 0.2 to 0.7 eV under the highest, and with nitrogen can put it further. Its conduction edge passes over up to as many empty levels that are spread over fewer than ten atoms.", "run_times": ["r²SCAN and HSE06 on the channel's crystal (4 atoms): 11 s on 16 vCPUs (Intel Xeon).", "melt, quench and vibrations of the glass with PET-MAD, 6 runs (122 atoms): 2,634 to 3,146 s each on 4 vCPUs (AMD EPYC).", "r²SCAN relaxation of the glass in the DFT code, 6 runs (122 atoms): 515 to 934 s each on 16 vCPUs (AMD EPYC, Intel Xeon).", "levels of the glass in the DFT code, once with HSE06 and twice with dielectric-dependent PBE0, 6 runs (122 atoms): 294 to 739 s each on 16 vCPUs (AMD EPYC, Intel Xeon).", "melt and quench of the insulator on the channel with PET-MAD, 10 runs (307 atoms): 1,270 to 3,228 s each on 16 vCPUs (AMD EPYC).", "r²SCAN relaxation of the stack in the DFT code, 10 runs (397 atoms): 506 to 1,417 s each on 16 vCPUs (Intel Xeon)."]}